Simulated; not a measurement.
{"formula": "CsBa2SnS4Cl", "space_group": "P2_1/c", "property": "the gap in a hybrid whose exact exchange follows the crystal's screening at every distance", "method": {"name": "a range-separated dielectric-dependent hybrid, starting from the crystal as relaxed in r²SCAN+rVV10", "program": "dft", "run_in": "DD-RSH-CAM with spin–orbit coupling", "in_general": "DD-RSH-CAM (Chen et al., 2018, Phys. Rev. Materials 2, 073803) has full exact exchange at short range, and at long range a share 1/ε∞, by r²SCAN. Elements beyond Ni bring spin–orbit coupling, except beside some lanthanides. Zero-point motion is omitted. On 37 semiconductors without O or Cu, at measured cells, its mean error was 0.16 eV, and plain HSE06's 0.22. Many oxides' gaps are 0.5 to 1 eV too wide. The DFT code gives the permittivity, the screening and the levels. Our own scripts fit the range, and find the band edges, taking levels between the k-mesh's points from a like hybrid of shorter range."}, "structure": {"cell": {"a": 9.986, "b": 8.824, "c": 12.534, "beta": 90.74}, "sites": [["Cs", "4e", 0.0214, 0.0844, 0.328], ["Ba", "4e", 0.2473, 0.6032, 0.4769], ["Ba", "4e", 0.4798, 0.0936, 0.3219], ["Sn", "4e", 0.2576, 0.1883, 0.5995], ["S", "4e", 0.06, 0.1746, 0.0582], ["S", "4e", 0.2809, 0.1279, 0.7852], ["S", "4e", 0.2828, 0.5387, 0.9991], ["S", "4e", 0.4466, 0.1585, 0.0619], ["Cl", "4e", 0.2832, 0.6713, 0.7262]], "relaxed_in": "r²SCAN+rVV10", "starting_structure": "a measured one from the Crystallography Open Database"}, "values": {"band_gap_by_DD-RSH-CAM_in_eV": 4.72, "excess_of_the_least_direct_gap_over_the_band_gap_by_DD-RSH-CAM_in_eV": 0, "electronic_permittivity_by_r²SCAN": 4.16, "inverse_range_of_the_screening_in_Å⁻¹": 1.22}, "notes_on_the_results": {"notes": ["The DFT code calculated the crystal as relaxed in r²SCAN+rVV10, with no atom moved, and made its orbitals self-consistent in the dielectric-dependent hybrid DD-RSH-CAM. Here its share of exact exchange falls from 100% at short range to 24.0% at long range, and the rest is PBE's. The share is half way down when two electrons are 0.39 Å apart.", "The share at long range is the inverse of the electronic permittivity, which by perturbation theory in r²SCAN is 4.16, the mean of the principal values 4.07, 4.20 and 4.21.", "The inverse range, μ = 1.22 Å⁻¹, is fitted to the screening, as calculated at 2504 wavevectors in the random-phase approximation on r²SCAN's bands.", "Band gap in DD-RSH-CAM, with spin–orbit coupling: 4.72 eV, direct, at Γ. Without the coupling the band gap is 4.76 eV."]}, "run_times": {"this_calculation": ["r²SCAN DFPT permittivity and Born charges with their ground state (36 atoms, 12 k-points, further k-points of its own for the field's response): 72 s on 16 vCPUs (Intel Xeon).", "RPA@r²SCAN dielectric matrix at one q-point with its ground state (36 atoms, 1 k-point, 4,607 empty bands, 100 eV screening cutoff): 12 min on 16 vCPUs (Intel Xeon).", "DD-RSH-CAM single point (36 atoms, 4 k-points): 1.9 min on 32 vCPUs (AMD EPYC).", "DD-RSH-CAM's screened stand-in single point with band energies (36 atoms, 4 k-points, bands at 7 k-points): 26 min on 32 vCPUs (Intel Xeon).", "r²SCAN+SOC single point with band energies (36 atoms, 8 k-points, with a search for the band edges over many further k-points): 1.8 min on 16 vCPUs (Intel Xeon).", "DD-RSH-CAM+SOC single point (36 atoms, 4 k-points): 46 min on 32 vCPUs (Intel Xeon).", "DD-RSH-CAM's screened stand-in+SOC single point with band energies (36 atoms, 4 k-points, bands at 1 k-point): 28 min on 32 vCPUs (AMD EPYC).", "Together these used 59 vCPU-hours."]}}